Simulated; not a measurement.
{"material": "amorphous Hf₃₀La₃₀Al₂₁Si₁₉ oxide", "family": "amorphous high-κ oxides", "design": {"base": "Al", "second": "Si", "second_percent": 19, "third": "Hf", "third_percent": 30, "fourth": "La", "fourth_percent": 30, "nitrogen": 0}, "nominal_atomic_percent": {"Al": 7.65, "Hf": 10.93, "La": 10.93, "O": 63.57, "Si": 6.92}, "method": "One cell of this glass, which learned potentials quenched from the melt and DFT then relaxed. One cell's values scatter about the glass's. Springs kept the hot anions from pairing. So fast a quench leaves more disorder than a real glass has, and the composition may really crystallise or unmix. VASP then calculated the cells in r²SCAN+rVV10 at one k-point, without spin. A cell counts as relaxed if no force is over 0.15 eV/Å. A learned potential proposes how the ions follow a strain or a field, and directions in which it slides are pinned. That can leave one cell's modulus a fifth too high. The moduli are Voigt's averages, an upper bound. Neighbours are counted within 1.32 times the cation's usual distance to its three nearest anions, and their means are over the cations. The mean bond length averages each kind of bond's median. The formation energy is from the elements' crystals and molecules, whose runs had their own cutoff and k-meshes, with no correction. The electrons' responses are plain r²SCAN's. The spectrum is of independent electrons on a finer mesh, with the empty bands raised by HSE06's shift. Tauc's line is fitted where α is 30,000 to 200,000 per cm, and no gap is given where it ends well below the cells' lowest transitions. The index is at 633 nm, from ε∞ in a finite field, with that spectrum's dispersion.", "check_against_measurements": {"summary": "Against measurements on dense films and bulk glasses of oxides and oxynitrides, this method's mean error, and its root-mean-square error in a change, were: density 1% low and 5% (45 cases); Young's modulus 18% low and 21% (29 cases); index 1% high and 3% (34 cases); dielectric constant κ 3% low and 37% (76 cases); Tauc gap 13% low and 23% (31 cases, and 1 with no value). Over amorphous materials of all sorts, they were 1% high and 2% for 50 bond lengths, and 1% high and 13% for 53 coordination numbers. No formation energy or thermal conductivity was compared.", "properties": {"density": {"bar": "met", "least_change_taken_as_resolved": "12%"}, "Young's modulus": {"bar": "missed, with an error in a change of 21% (23% among films), against a bar of 11% and 64% for predicting no change", "least_change_taken_as_resolved": "26%"}, "refractive index": {"bar": "missed, with an error in a change of 4.1% among films, against a bar of 3.5% and 19% for predicting no change", "least_change_taken_as_resolved": "7%"}, "dielectric constant κ": {"bar": "missed, with an error in a change of 37% (45% among films), against a bar of 15% and 90% for predicting no change", "least_change_taken_as_resolved": "57%"}, "Tauc gap": {"bar": "missed, with an error in a change of 23%, against a bar of 9% and 39% for predicting no change", "least_change_taken_as_resolved": "26%"}, "mean bond length": {"bar": "missed, with an error in a change of 2.7% among films, against a bar of 2% and 22% for predicting no change", "least_change_taken_as_resolved": "4%"}, "mean coordination number": {"bar": "missed, with an error in a change of 13% (15% among films), against a bar of 10% and 69% for predicting no change", "least_change_taken_as_resolved": "17%"}}}, "known_limit": "In the comparison with measurements, five of nine films with much La or Zr had a calculated κ of 1.6 to 1.8 times the measured one, though two of LaLuO₃ had a third too little. So a rise in κ that comes from adding either may not be real.", "atoms_in_the_cell": {"Al": 8, "Hf": 11, "La": 10, "O": 63, "Si": 7}, "density_g_per_cm3": 5.805, "youngs_modulus_gpa": 92.589, "mean_coordination": 5.528, "mean_bond_length_angstrom": 2.114, "formation_energy_ev_per_atom": -3.486, "bulk_modulus_gpa": 73.232, "shear_modulus_gpa": 35.907, "failures": [], "structure_from_the_learned_potential": {"cubic_cell_side_angstrom": 11.13, "positions_angstrom": {"Al": [[0.654, 8.235, 4.199], [8.076, 2.488, 7.731], [5.091, 9.511, 1.266], [1.773, 4.197, 2.45], [10.121, 4.547, 7.293], [10.17, 1.641, 3.235], [10.015, 6.858, 10.454], [2.717, 2.447, 9.078]], "Hf": [[4.612, 3.168, 2.302], [7.479, 4.694, 9.653], [11.109, 4.915, 4.444], [1.549, 1.412, 0.689], [10.885, 1.364, 8.484], [6.889, 0.598, 3.018], [1.186, 2.079, 5.533], [4.835, 5.711, 4.442], [7.463, 6.718, 1.789], [10.231, 4.482, 1.182], [1.354, 10.315, 6.819]], "La": [[2.04, 7.115, 6.95], [3.269, 11.03, 3.578], [8.519, 7.266, 6.622], [10.501, 9.506, 1.398], [2.443, 9.116, 10.252], [5.456, 1.292, 10.482], [4.178, 5.442, 10.859], [6.818, 8.43, 9.998], [7.846, 3.854, 4.189], [4.999, 2.056, 6.221]], "O": [[4.557, 3.786, 4.456], [7.17, 2.786, 6.295], [5.395, 0.487, 4.452], [7.546, 0.872, 0.963], [8.935, 9.579, 8.867], [9.273, 0.623, 10.203], [0.827, 3.217, 1.342], [1.45, 10.555, 0.911], [6.455, 5.768, 5.828], [0.149, 3.712, 6.111], [9.129, 2.959, 0.485], [1.708, 9.251, 5.172], [8.458, 5.125, 8.017], [9.75, 3.0, 8.068], [7.213, 2.742, 9.266], [1.704, 3.741, 4.172], [6.424, 2.583, 2.86], [4.179, 6.232, 6.507], [6.038, 5.59, 2.872], [3.352, 6.824, 3.664], [8.273, 9.232, 5.526], [0.011, 0.685, 6.458], [0.012, 8.463, 10.277], [9.081, 5.333, 10.722], [10.187, 0.859, 1.564], [3.343, 4.683, 1.894], [2.717, 0.736, 5.773], [9.616, 7.376, 8.807], [5.642, 5.1, 8.528], [4.693, 9.534, 10.674], [6.403, 8.39, 1.227], [11.126, 8.619, 7.235], [0.601, 1.13, 3.845], [2.309, 4.109, 9.698], [10.111, 3.425, 3.319], [3.1, 7.265, 0.833], [10.228, 8.883, 3.736], [2.647, 9.254, 7.919], [1.563, 2.072, 7.81], [6.347, 7.482, 7.822], [9.459, 5.271, 5.657], [6.532, 6.101, 10.934], [3.88, 9.04, 2.468], [5.173, 3.401, 0.397], [1.372, 8.252, 2.592], [0.627, 6.728, 5.071], [2.35, 6.633, 9.308], [0.5, 5.456, 2.515], [8.772, 5.281, 2.295], [5.25, 0.037, 1.781], [0.5, 1.851, 10.22], [0.4, 5.368, 8.135], [7.965, 7.539, 3.573], [0.338, 5.701, 10.803], [9.024, 7.738, 0.593], [4.33, 2.219, 8.397], [8.557, 1.448, 3.868], [8.66, 0.804, 7.75], [3.111, 1.858, 2.203], [8.141, 10.074, 2.877], [6.799, 10.8, 9.38], [3.036, 1.377, 10.493], [0.25, 10.458, 8.749]], "Si": [[2.909, 7.714, 2.369], [10.489, 8.911, 8.759], [5.649, 6.114, 7.264], [8.32, 11.062, 9.03], [8.572, 8.989, 3.988], [8.99, 1.387, 0.527], [1.289, 5.382, 9.505]]}}, "structure_relaxed_by_dft": {"cubic_cell_side_angstrom": 11.094, "positions_angstrom": {"Al": [[0.65, 8.203, 4.189], [8.05, 2.492, 7.703], [5.084, 9.478, 1.273], [1.783, 4.191, 2.447], [10.074, 4.547, 7.277], [10.141, 1.627, 3.222], [9.981, 6.852, 10.419], [2.685, 2.417, 9.059]], "Hf": [[4.61, 3.142, 2.296], [7.447, 4.645, 9.667], [11.051, 4.901, 4.421], [1.521, 1.414, 0.695], [10.836, 1.364, 8.445], [6.872, 0.596, 2.993], [1.181, 2.09, 5.511], [4.807, 5.666, 4.445], [7.434, 6.689, 1.801], [10.208, 4.485, 1.182], [1.368, 10.315, 6.79]], "La": [[2.042, 7.124, 6.919], [3.203, 10.985, 3.541], [8.472, 7.26, 6.583], [10.449, 9.475, 1.409], [2.438, 9.109, 10.218], [5.419, 1.263, 10.442], [4.165, 5.415, 10.825], [6.811, 8.4, 9.97], [7.806, 3.839, 4.19], [4.979, 1.989, 6.204]], "O": [[4.561, 3.732, 4.438], [7.134, 2.78, 6.272], [5.363, 0.481, 4.408], [7.528, 0.849, 0.942], [8.914, 9.556, 8.835], [9.25, 0.639, 10.142], [0.835, 3.23, 1.327], [1.443, 10.517, 0.927], [6.44, 5.721, 5.82], [0.114, 3.692, 6.086], [9.067, 2.979, 0.467], [1.701, 9.234, 5.146], [8.405, 5.091, 8.023], [9.716, 3.001, 8.055], [7.196, 2.693, 9.247], [1.699, 3.734, 4.166], [6.437, 2.573, 2.812], [4.159, 6.162, 6.503], [6.034, 5.545, 2.883], [3.332, 6.788, 3.67], [8.25, 9.249, 5.527], [11.091, 0.696, 6.416], [0.014, 8.433, 10.237], [9.038, 5.343, 10.716], [10.17, 0.886, 1.534], [3.361, 4.67, 1.911], [2.707, 0.723, 5.748], [9.566, 7.35, 8.77], [5.622, 5.067, 8.543], [4.686, 9.489, 10.645], [6.405, 8.374, 1.238], [0.005, 8.586, 7.202], [0.619, 1.118, 3.812], [2.308, 4.09, 9.657], [10.086, 3.406, 3.291], [3.103, 7.234, 0.834], [10.185, 8.821, 3.728], [2.663, 9.247, 7.882], [1.562, 2.046, 7.759], [6.313, 7.444, 7.809], [9.415, 5.266, 5.651], [6.504, 6.081, 10.934], [3.885, 8.998, 2.479], [5.174, 3.386, 0.389], [1.369, 8.235, 2.587], [0.628, 6.702, 5.062], [2.352, 6.624, 9.273], [0.519, 5.451, 2.504], [8.803, 5.32, 2.348], [5.222, 0.054, 1.757], [0.511, 1.877, 10.164], [0.405, 5.362, 8.09], [7.884, 7.533, 3.6], [0.336, 5.681, 10.758], [8.983, 7.742, 0.582], [4.3, 2.182, 8.371], [8.534, 1.436, 3.864], [8.639, 0.806, 7.69], [3.082, 1.857, 2.177], [8.141, 10.05, 2.848], [6.769, 10.764, 9.319], [3.006, 1.329, 10.454], [0.262, 10.428, 8.71]], "Si": [[2.9, 7.681, 2.371], [10.458, 8.88, 8.719], [5.635, 6.06, 7.257], [8.29, 11.035, 8.972], [8.535, 8.975, 3.986], [8.959, 1.4, 0.502], [1.291, 5.368, 9.461]]}}, "run_times": ["melt and quench on the learned potential PET-MAD-S 1.6 (with VASP's single points, to correct its pressure), 6 runs (99 to 104 atoms): 7,572 to 10,448 s each on 4 vCPUs (AMD EPYC).", "r²SCAN+rVV10 relaxation in VASP, 6 runs (99 to 104 atoms): 386 to 791 s each on 16 vCPUs (AMD EPYC).", "r²SCAN response to a field in VASP, 4 runs (99 to 104 atoms): 2,423 to 3,012 s each on 16 vCPUs (AMD EPYC).", "r²SCAN+rVV10 force constants in VASP, 4 runs (99 to 104 atoms): 949 to 1,800 s each on 16 vCPUs (AMD EPYC, Intel Xeon).", "r²SCAN+rVV10 elastic constants in VASP, 6 runs (99 to 104 atoms): 1,195 to 4,028 s each on 16 vCPUs (AMD EPYC).", "HSE06 levels in VASP, 4 runs (99 to 104 atoms): 286 to 540 s each on 16 vCPUs (AMD EPYC).", "r²SCAN optical spectrum in VASP, 4 runs (99 to 104 atoms): 640 to 1,458 s each on 16 vCPUs (AMD EPYC, Intel Xeon)."]}